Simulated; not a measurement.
{"formula": "V2O5", "space_group": "Cc", "property": "lattice thermal conductivity", "of": {"temperature_K": 600}, "method": {"name": "the phonons' Boltzmann equation by relaxation times, with three-phonon and isotope scattering, and wave-like tunnelling between branches, on forces from r²SCAN", "program": "The DFT code and phono3py 4.13, with our own scripts for the force constants", "known_error": "In our tests near 300 K, some in PBEsol, crystals that were too anharmonic for this method or had imaginary modes came out at 0.3 to 4 times the measured value."}, "notes": ["An element's sites are numbered in the order in which the structure lists them.", "Wavevectors q are in the reciprocal axes of the conventional cell.", "The remaining notes are on the crystal's structure and ground state.", "The gap in r²SCAN is typically 20 to 30% too narrow, by our tests."], "caution": "Some of these results are doubtful; see the notes after them.", "structure": {"cell": {"a": 7.603, "b": 7.31, "c": 7.568, "beta": 116.41}, "sites": [["V", "4a", 0, 0.1266, 0], ["V", "4a", 0.2024, 0.2708, 0.7061], ["O", "4a", 0.1191, 0.2632, 0.9038], ["O", "4a", 0.1623, -0.0197, 0.1732], ["O", "4a", 0.3306, 0.5039, 0.3222], ["O", "4a", 0.3906, 0.245, 0.6119], ["O", "4a", 0.5167, 0.1575, 0.0203]], "relaxed_in": "r²SCAN", "starting_structure": "a calculated one from the Open Quantum Materials Database"}, "values": {}, "ground_state": {"method": "r²SCAN", "program": "dft", "energy_above_hull_meV_per_atom": 15, "magnetic_order": "none"}, "notes_on_the_results": {"notes": ["The conductivity isn't settled, since the fitted force constants give imaginary phonons, among them a long sound wave of 2i cm⁻¹ at q = (0, 1/7, 0) (in the Brillouin zone of Cc), with 55% of its kinetic energy on V (28% on V1 and 27% on V2) and 45% on O (10% on O4), which may be the fit's error or a real instability.", "With the imaginary modes simply left out, phono3py gives 2.0 W/(m K) at 600 K, as a mean over directions, with principal values from 1.5 to 3.0. That is by relaxation times and tunnelling, and without four-phonon scattering. It may be far off, and counts as no value. In our test in DFT, five real crystals with modes of up to 110i cm⁻¹ came out at 0.3 to 1.9 times their measured conductivities.", "A separate calculation of its harmonic spectrum, by frozen waves, found no imaginary mode at its own wavevectors.", "The remaining notes are on the crystal's structure and ground state.", "The crystal lies 15 meV per atom above another structure of this formula, one from our own calculations in space group P4/n."]}, "run_times": {"this_property": ["Drawing of randomly displaced supercells: 2 s on 4 vCPUs (Intel Xeon).", "r²SCAN single point, 146 runs: from 9 s (42 atoms, 12 k-points) to 40 s (70 atoms, 18 k-points) on 16 vCPUs (AMD EPYC), summing to 39 min.", "r²SCAN DFPT permittivity and Born charges with their ground state (14 atoms, 100 k-points, further k-points of its own for the field's response): 16 s on 16 vCPUs (AMD EPYC).", "phono3py, harmonic phonons, after a fit of force constants to given forces (14 atoms, 686 q-points): 3.2 min on 16 vCPUs (Intel Xeon).", "phono3py, phonon Boltzmann transport by relaxation times with three-phonon scattering, after a fit of force constants to given forces (14 atoms, 686 q-points): 6.3 min on 16 vCPUs (Intel Xeon).", "Together these used 13 vCPU-hours."]}}